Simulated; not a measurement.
{"formula": "MgGa2Se4", "space_group": "I-4", "property": "lattice thermal conductivity", "of": {"temperature_K": 300}, "method": {"name": "the phonons' Boltzmann equation with three-phonon, four-phonon and isotope scattering, and wave-like tunnelling between branches, on forces from r²SCAN+rVV10", "program": "The DFT code, phono3py 4.13 and FourPhonon 1.3, with our own scripts for the force constants", "known_error": "In our test of r²SCAN near 300 K on 44 crystals that are bonded in three dimensions, it lay typically 13% above single crystals' measured values and 50% above polycrystals', and one in ten was off by a factor of 2."}, "notes": ["The crystal is taken as perfectly ordered, and any mixing of its elements on one kind of site, as in a solid solution, would usually lower the conductivity, and greatly if their masses differ widely.", "The conductivity is a mean over directions, for the perfect lattice as it is at 0 K, whether or not that survives to this temperature.", "The force constants were fitted to the forces in 206 randomly displaced supercells, with Born charges found by perturbation theory with r²SCAN.", "The strongest bonds set the cubic forces' share, which says little of a loosely held atom.", "The carriers' medians are weighted by the heat that each mode carries, and that of the free path needn't be the product of the other two. These medians follow whichever modes still carry the heat, so more scattering can raise them.", "Branches are counted from the lowest at each wavevector.", "The phonons' mesh has 1,694 wavevectors, and a listed mode's share of the heat is that of all its equivalent wavevectors together. The modes nearest Γ also stand for the longer waves that the mesh misses, so their shares, and those of the lowest frequencies, depend on the mesh.", "Tunnelling between branches is in the conductivity, and is left out of the shares of the heat and of the medians.", "The grains' walls are taken to scatter every phonon. The values by axis within one grain include tunnelling.", "An element's sites are numbered in the order in which the structure lists them.", "Wavevectors q are in the reciprocal axes of the conventional cell.", "The remaining notes are on the crystal's structure and ground state.", "The gap in r²SCAN+rVV10 is typically 20 to 30% too narrow, by our tests."], "caution": "The crystal's structure or ground state is in some doubt; see the notes after the results.", "values": {"conductivity_W_per_m_K": 6.6, "conductivity_by_axis_W_per_m_K": {"a": 5.7, "b": 5.7, "c": 8.5}, "isotopically_pure_conductivity_W_per_m_K": 6.8, "conductivity_in_100_nm_grains_W_per_m_K": 3.6, "conductivity_by_axis_within_one_100_nm_grain_W_per_m_K": {"a": 3.1, "b": 3.1, "c": 4.7}, "frequency_below_which_heat_is_carried_in_100_nm_grains_cm-1": {"50%": 49, "90%": 100}, "percent_of_heat_by_the_lowest_three_branches_in_100_nm_grains": 74, "lattice_thermal_diffusivity_mm2_per_s": 4.3, "isochoric_heat_capacity_MJ_per_m3_K": 1.54, "heat_carriers": {"median_free_path_nm": 79, "median_speed_km_per_s": 2.1, "median_lifetime_ps": 35, "percent_of_heat_capacity_that_carries_half_the_heat": 1.4}, "frequency_below_which_heat_is_carried_cm-1": {"50%": 40, "90%": 89}, "percent_of_heat_by_frequency_cm-1": {"0 to 20": 19, "20 to 40": 31, "40 to 60": 29, "60 to 80": 8, "80 to 100": 7, "100 to 120": 3, "over 120": 2}, "percent_of_heat_by_branch": {"1": 33, "2": 28, "3": 23, "4": 2, "5": 2, "6": 3, "7 to 21": 8}, "modes_that_carry_the_most_heat": [{"branch": 3, "at": "q = (1/11, 0, 1/7)", "equivalent_wavevectors": 8, "frequency_cm-1": 28, "speed_km_per_s": 3.9, "lifetime_ps": 65, "percent_of_heat": 2.7}, {"branch": 3, "at": "q = (1/11, 0, 0)", "equivalent_wavevectors": 4, "frequency_cm-1": 19, "speed_km_per_s": 3.4, "lifetime_ps": 130, "percent_of_heat": 2.6}, {"branch": 1, "at": "q = (1/11, 0, 0)", "equivalent_wavevectors": 4, "frequency_cm-1": 12, "speed_km_per_s": 2.2, "lifetime_ps": 290, "percent_of_heat": 2.5}, {"branch": 2, "at": "q = (1/11, 0, 0)", "equivalent_wavevectors": 4, "frequency_cm-1": 14, "speed_km_per_s": 2.6, "lifetime_ps": 170, "percent_of_heat": 2.0}, {"branch": 2, "at": "q = (1/11, 0, 1/7)", "equivalent_wavevectors": 8, "frequency_cm-1": 18, "speed_km_per_s": 2.6, "lifetime_ps": 110, "percent_of_heat": 2.0}, {"branch": 1, "at": "q = (1/11, 0, 1/7)", "equivalent_wavevectors": 8, "frequency_cm-1": 11, "speed_km_per_s": 1.7, "lifetime_ps": 240, "percent_of_heat": 1.9}, {"branch": 3, "at": "q = (0, 0, 1/7)", "equivalent_wavevectors": 2, "frequency_cm-1": 16, "speed_km_per_s": 3.6, "lifetime_ps": 200, "percent_of_heat": 1.7}, {"branch": 1, "at": "q = (1/11, 0, 2/7)", "equivalent_wavevectors": 8, "frequency_cm-1": 19, "speed_km_per_s": 2.5, "lifetime_ps": 110, "percent_of_heat": 1.4}], "heat_capacity_weighted_anharmonic_linewidth_percent_of_frequency": 0.77, "cubic_forces_at_classical_thermal_displacements_percent_of_harmonic": 18, "four_phonon_percent_of_heat_carrying_phonons_scattering": 7, "tunnelling_percent_of_conductivity": 1}, "structure": {"cell": {"a": 5.719, "c": 10.741}, "sites": [["Mg", "2a", 0, 0, 0], ["Ga", "2b", 0, 0, 0.5], ["Ga", "2c", 0, 0.5, 0.25], ["Se", "8g", 0.2308, 0.2445, 0.6357]], "relaxed_in": "r²SCAN+rVV10", "starting_structure": "a calculated one, made by putting other elements into a structure from the Materials Project or the Crystallography Open Database and relaxing it with the learned potential PET-OMat"}, "ground_state": {"method": "r²SCAN+rVV10", "program": "dft", "energy_above_hull_meV_per_atom": 0, "magnetic_order": "none"}, "notes_on_the_results": {"notes": ["The conductivity would be 8% higher without four-phonon scattering, and 1% lower in the relaxation-time approximation.", "Our own correction for the longest sound waves, which phono3py's mesh samples poorly, gives 9% of the conductivity.", "By the fitted force constants, the lowest optical mode at Γ is 81 cm⁻¹, moving the atoms mostly perpendicular to c, with 76% of its kinetic energy on Se and 16% on Ga; and the lowest mode of the waves that double the cell, at q = (1/2, 0, 1/2), is 44 cm⁻¹, with 62% of its kinetic energy on Se and 34% on Ga (19% on Ga2 and 15% on Ga1). A mode can be low because its atoms are heavy, so these shares needn't show which atom is held most loosely.", "A separate calculation of its harmonic spectrum, by frozen waves, found no imaginary mode at its own wavevectors.", "The remaining notes are on the crystal's structure and ground state.", "Learned potentials relaxed some other structures of this formula and put them higher, and DFT didn't calculate them, so one may still be lower."]}, "run_times": {"this_property": ["Drawing of randomly displaced supercells: 1 s on 4 vCPUs (AMD EPYC).", "r²SCAN+rVV10 single point, 140 runs: from 4 s (35 atoms, 6 k-points) to 14 s (35 atoms, 12 k-points) on 16 vCPUs (AMD EPYC), summing to 23 min.", "r²SCAN+rVV10 single point, 70 runs: from 13 s (21 atoms, 9 k-points) to 26 s (28 atoms, 9 k-points) on 4 vCPUs (AMD EPYC), summing to 21 min.", "r²SCAN DFPT permittivity and Born charges with their ground state (7 atoms, 5×5×5 k-mesh, further k-points of its own for the field's response): 78 s on 4 vCPUs (Intel Xeon Platinum 8488C).", "phono3py and FourPhonon, phonon Boltzmann transport with three-phonon scattering and randomly sampled four-phonon processes, after a fit of force constants to given forces (7 atoms, 1,694 three-phonon q-points): 5.5 min on 16 vCPUs (AMD EPYC).", "Together these used 9.2 vCPU-hours."]}}